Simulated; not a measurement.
{"formula": "YBO2Se", "space_group": "Cmc2_1", "property": "point defect", "of": {"defect": "Be on B's site"}, "method": {"name": "HSE06 supercell at one k-point, with the atoms held where r²SCAN left them after a search in PBEsol, and corrected for its size", "program": "VASP 6.6.1, with our DFT code for the band gap and the permittivities, and pydefect 0.10.1 for the correction"}, "notes": ["Charges from +1 to −1 were calculated, in a supercell of 50 atoms whose images lie 9.7 Å apart. There, at one mean-value k-point, away from Γ, VASP relaxed nine defect structures with PBEsol, and then, with r²SCAN, the best at each charge that the defect held. A relaxation stops, often at its first step in the second functional, once it is predicted to gain under 4 meV more in the first or 8 meV in the second, and that gain is counted. One that runs out of steps may have up to 50 meV left. The size correction (after Kumagai and Oba) uses a static permittivity of 6.2 to 11.4 by axis.", "Only the nearest neighbours are listed, so longer bonds may be left out.", "The remaining notes are on the crystal's structure and ground state.", "The gap in r²SCAN is typically 20 to 30% too narrow, by our tests."], "caution": "Some of these results are doubtful; see the notes after them.", "structure": {"cell": {"a": 5.635, "b": 16.49, "c": 4.18}, "sites": [["Y", "4a", 0, 0.1805, 0], ["B", "4a", 0, 0.0403, 0.4118], ["O", "4a", 0, 0.0315, 0.0808], ["O", "4a", 0, 0.116, 0.5155], ["Se", "4a", 0, 0.31, 0.5076]], "relaxed_in": "r²SCAN", "starting_structure": "a calculated one from the Open Quantum Materials Database"}, "values": {"host_band_gap_eV": 3.28, "stable_charges": [0, -1], "transition_levels": [{"charges": "0/-1", "above_valence_band_eV": 0.12, "below_conduction_band_eV": 3.16, "kind": "shallow acceptor"}]}, "ground_state": {"method": "r²SCAN", "program": "our DFT code", "energy_above_hull_meV_per_atom": 0, "magnetic_order": "none"}, "notes_on_the_results": {"notes": ["VASP then ran HSE06 on two of the defect's structures and on the perfect cell, with the atoms held. Those are the states that were stable in r²SCAN or might become so, and the hybrid hasn't tested any other charge. The valence-band top is the perfect cell's highest level, moved by r²SCAN's step from its k-point to the true top, and the gap of 3.3 eV is HSE06's by our DFT code.", "As the Fermi level rises through the gap, the defect's charge goes from 0 to −1. (0/−1) is shallow: no deeper state of its hole was found, and a hydrogen-like model with a calculated band mass of 0.75 free-electron masses binds it by roughly 0.12 eV. No positive state was found to be stable in the gap.", "Counting from the valence-band top, the study from r²SCAN's energies, in the same gap, has (0/−1) shallow, about 0.12 eV from the valence-band top by a hydrogen-like model.", "At a charge of −1, it has 3 O at 1.48 to 1.52 Å, where B had 3 O at 1.32 to 1.39 Å.", "In HSE06 some of the charge is in a band at a charge of 0, so that state is left out.", "These further numbers aren't settled. A state at a charge of 0 isn't counted, since some of the charge is in a band. If it is counted, then by HSE06's own states, at 0 and −1, (0/−1) lies 0.18 eV above the valence-band top. The energy of so spread a hole depends on the cell. At its one k-point, the perfect crystal's highest filled level lies 0.21 eV below the valence-band top, and the hole gains up to 0.13 eV by exchange with itself.", "A shallow level's depth isn't the hybrid's own, since the model takes its mass and permittivity from the study in r²SCAN. HSE06 often makes so wide a gap too narrow, by a few tenths of an eV or, in the widest, by over 2 eV, so levels may lie further from one edge or both than is given, and one just inside the true gap may be missed."], "on_the_method": {"known_error": "Only two deep acceptors' levels were checked, which were 0.06 and 0.13 eV deeper than measured."}}, "run_times": {"this_property": ["Our DFT code, r²SCAN single point (10 atoms, 48 k-points): 8 s on 4 vCPUs (AMD EPYC).", "Our DFT code, HSE06 single point with band energies (10 atoms, 48 k-points, bands at 2 k-points): 8.1 min on 16 vCPUs (AMD EPYC).", "Our DFT code, r²SCAN single point with band energies (10 atoms, 105 k-points, bands at 4 k-points): 11 s on 4 vCPUs (AMD EPYC).", "Our DFT code, r²SCAN DFPT Γ-point phonons, permittivity and Born charges with their ground state (10 atoms, 48 k-points, further k-points of its own for the field's response): 30 s on 16 vCPUs (AMD EPYC).", "pydefect, finite-size charge corrections, 9 runs: 2 to 3 s each on 4 vCPUs, summing to 20 s.", "Its runs, timed or not, include those on the perfect crystal, and the semilocal search for the defect's structures."]}}